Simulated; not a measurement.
{"formula": "NbV3C2As2", "space_group": "P3m1", "property": "orbital make-up of the electronic states", "method": {"name": "r²SCAN, with Löwdin's projections of the states", "program": "our DFT code", "known_error": "In our tests on 61 crystals, our DFT code and VASP agreed within 0.05 eV on a centre and 1 point on a share nine times in ten, but another choice of orbitals often changes a share by 10 to 60% of itself, and typically moves a centre by 0.1 eV, or by 0.3 for an early metal's d and 0.7 for a metal's p."}, "notes": ["Our DFT code projects the states on free atoms' orbitals, made orthogonal by Löwdin's method, and our own script averages over energy, so counts and shares are approximate.", "A shell's centre is the mean energy of the middle 80% of its filled states, over all its element's atoms, and its marks are the means around their 10% and 90% points. Its count includes its share of the bonds, so a formally empty shell has one too.", "Energies are from the Fermi level, and states are counted down to −17 eV. A shell may have gaps between its marks, so its centre is a mean and needn't be a level. Weight in a distant band can pull a mark far out, and the centre too.", "Densities of states are of both spins, and are converged to about 5%, except beside narrow peaks and in dips. Those at the Fermi level are averaged over about 0.1 eV, so beside a steep edge they take in its tail.", "The rest of the states lies in shells that aren't named, such as most elements' outer s, or in no orbital, as between the atoms. Most metals' empty p shells aren't projected on, so their neighbours' counts and shares take in part of that weight."], "structure": {"cell": {"a": 3.174, "c": 11.4}, "sites": [["Nb", "1a", 0, 0, 0], ["V", "1a", 0, 0, 0.322], ["V", "1b", "1/3", "2/3", 0.4985], ["V", "1b", "1/3", "2/3", 0.8073], ["C", "1c", "2/3", "1/3", 0.4105], ["C", "1c", "2/3", "1/3", 0.8936], ["As", "1a", 0, 0, 0.6529], ["As", "1b", "1/3", "2/3", 0.1692]], "relaxed_in": "r²SCAN", "starting_structure": "a calculated one from the Open Quantum Materials Database"}, "values": {"filled_shells": {"Nb 4d": {"electrons_per_atom": 4.2, "centre_eV": null, "lower_mark_eV": null, "upper_mark_eV": -0.9}, "V 3d": {"electrons_per_atom": 3.9, "centre_eV": -2.94, "lower_mark_eV": -7.0, "upper_mark_eV": -0.6}, "C 2p": {"electrons_per_atom": 3.3, "centre_eV": -4.6, "lower_mark_eV": -6.3, "upper_mark_eV": -3.0}, "As 4s": {"electrons_per_atom": 1.6, "centre_eV": -11.97, "lower_mark_eV": -13.7, "upper_mark_eV": -8.4}, "As 4p": {"electrons_per_atom": 3.6, "centre_eV": -4.19, "lower_mark_eV": -6.9, "upper_mark_eV": -1.5}}, "states_at_the_fermi_level_per_eV_per_atom": 0.51, "mean_states_per_eV_per_atom_in_ranges_from_the_fermi_level": {"−1.5 to 0 eV": 0.42, "−0.3 to 0 eV": 0.42, "0 to 0.3 eV": 0.57, "0 to 1.5 eV": 0.97}, "shares_at_the_fermi_level_percent": {"V 3d": 71, "Nb 4d": 15, "As 4p": 7, "C 2p": 4, "As 4s": 1, "the rest": 2}, "states_at_the_fermi_level_per_eV_per_atom_of_its_element": {"Nb 4d": 0.62, "V 3d": 0.96, "C 2p": 0.071, "As 4s": 0.017, "As 4p": 0.15}}, "ground_state": {"method": "r²SCAN", "program": "our DFT code", "energy_above_hull_meV_per_atom": 41, "magnetic_order": "none"}, "notes_on_the_results": {"notes": ["Part of Nb 4d lies far down, among the s bands, which pull its lower mark down to −9.4 eV, and can pull its centre too, which comes out at −3.85 eV, so neither is given as a value.", "Within 1.5 eV of the Fermi level the density of states, per eV and atom and averaged over about 0.1 eV, is highest (1.51) at +0.95 eV. Within 1.5 eV of the Fermi level it is lowest (0.24) at −0.70 eV."]}, "run_times": {"this_property": ["Our DFT code, r²SCAN single point with density of states (8 atoms, 507 k-points, 3,456-point k-mesh for the density of states): 28 s on 16 vCPUs (AMD EPYC)."]}}